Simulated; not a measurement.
{"title": "SbH* → Sb* + H*, bridging the two atoms of one dimer (Ge and Ge) on Ge(001)-2×1", "sort": "decomposition of an adsorbed fragment", "process": "epitaxy on Ge from the vapour, or its doping, pretreatment or contamination", "equation": "SbH* → Sb* + H*", "surface": "Ge(001)-2×1: rows of dimers, eight to a cell. It is clean but for the reacting site. The site is the two atoms of one dimer (Ge and Ge), which the group bridges. In the equation, * marks a group on the surface.", "series": [{"series": "decomposition of an adsorbed fragment, as the reaction changes (crystal: Ge; face: (001)-2×1; cover of the other sites: none; bridging the two atoms of one dimer (Ge and Ge))", "what_changes": "the reaction", "here": "SbH* → Sb* + H*"}, {"series": "decomposition of an adsorbed fragment, as the crystal changes (reaction: SbH* → Sb* + H*; face: (001)-2×1; cover of the other sites: none; site: the two atoms of one dimer, bridged)", "what_changes": "the crystal", "here": "Ge, bridging the two atoms of one dimer (Ge and Ge)"}, {"series": "decomposition of an adsorbed fragment, as the site changes (reaction: SbH* → Sb* + H*; crystal: Ge; face: (001)-2×1; cover of the other sites: none)", "what_changes": "the site", "here": "bridging the two atoms of one dimer (Ge and Ge)"}], "method": {"slab": "The slab has 7 atomic layers, and was built at the bulk's r²SCAN+rVV10 lattice constants. Its lowest two layers are held, as is the underside's ending of H. The top's reconstruction and cover were chosen, and weren't tested against others. For this record DFT relaxed all but the 64 held atoms of the slab's 146 (Ge₁₁₂SbH₃₃), in a periodic cell of 16.00 by 16.00 Å at 90° (2.56 nm²) that is 25 Å high.", "dft": "Plane-wave PAW DFT in our DFT code, with a cutoff of 510 eV (around which the plane waves fade out), the single k-point (0.25, 0.25), Gaussian smearing of 0.02 eV and a dipole correction. Structures were converged on r²SCAN+rVV10's own forces, to 0.03 eV/Å unless a doubt says otherwise, by our optimiser, in which a learned potential only chooses the next point. Each energy is then a single point with a search for lower electronic states, magnetic ones included. The values in HSE06-D3(BJ), rev-vdW-DF2 and RPBE are such single points on r²SCAN+rVV10's structures, and not those methods' own minima or saddles. RPBE has no dispersion term, so can put a state that dispersion binds, as it does a large adsorbed molecule, far too high.", "search": "Paths were searched with the potential PET-MAD (PET-MAD-S 1.6, learned from r²SCAN without spin), with D3(BJ) added. From 4 choices of reacting atoms it relaxed 100 poses with the bonds half made, tried to climb from 6 of them to saddles, and drove the bonds from 10 other starts, and found 13 paths, repeats included. 2 of the lowest paths were then tried in DFT. The record gives one that runs downhill from the gas if there is one, and otherwise the lowest, preferring those without side reactions. Each saddle has a negative curvature in DFT, and was followed down on both sides. A lower path, or another reaction altogether, may exist.", "zero_point_terms": "They are harmonic, from the vibrations of 8 atoms at and around the reacting bonds, with all the others held. Each is for r²SCAN+rVV10's own states, and needn't suit a method whose value is between others.", "warnings": "The optimiser's points go through the program's interface for dynamics, which can warn of a trajectory's energy whenever the search jumps to an unrelated structure. A real change of electronic state at a given structure shows against its single point, and is then listed as a doubt."}, "known_errors": ["This sort of step missed our check against measurements. Against a barrier that we estimated from the measured lifetime of SiH₃ on Si(001) and an assumed prefactor, with zero-point terms added and the lowest of our mechanisms, r²SCAN+rVV10 was 0.34 eV too low (36% of its size). On the same structures the error was 0.34 eV (37%) in HSE06-D3(BJ), 0.53 eV (56%) in rev-vdW-DF2, 0.40 eV (43%) in RPBE.", "In 94 random steps of this kind, a second search with two to four times the tries found a path more than 0.1 eV lower, or one with no barrier, in 6, where barriers averaged 1.0 eV. Six slower ones hadn't ended, and neither search can find a mechanism that wasn't among its routes.", "On our structures, mostly of non-metals, VASP's single points repeated 133 of r²SCAN+rVV10's barriers to 0.008 eV on average (1% of their mean size), and 159 reaction energies to 0.012 eV (1%). A finer k-mesh moved such values by under 0.01 eV on average (under 1%), and by 0.17 eV at most.", "Energies are electronic ones, extrapolated to no smearing, with no zero-point, thermal or entropy terms and no spin–orbit coupling. They hold for this slab and coverage, and the slab's size wasn't varied for this case."], "reacting_bonds": {"site_and_mechanism": "the group's H moves to a surface Ge atom that is two bonds from its site", "bonds_to_form": ["H146–Ge8"], "bonds_to_break": ["Sb145–H146"]}, "outcome": "One saddle was found on the path.", "values": [{"quantity": "barrier", "definition": "The energy of the saddle less that of the surface before the step.", "eV": {"r²SCAN+rVV10": 0.75, "HSE06-D3(BJ)": 0.88, "rev-vdW-DF2": 0.75, "RPBE": 0.78}, "agreement": "The slab's 3 methods with dispersion span 0.13 eV, or 17% of r²SCAN+rVV10's value.", "zero_point_term_to_add_eV": {"r²SCAN+rVV10": -0.04}}, {"quantity": "reverse barrier", "definition": "The energy of the saddle less that of the path's end.", "eV": {"r²SCAN+rVV10": 0.68, "HSE06-D3(BJ)": 0.67, "rev-vdW-DF2": 0.62, "RPBE": 0.61}, "agreement": "The slab's 3 methods with dispersion span 0.06 eV, or 9% of r²SCAN+rVV10's value.", "zero_point_term_to_add_eV": {"r²SCAN+rVV10": -0.07}}, {"quantity": "reaction energy", "definition": "The energy of the path's end less that of the surface before the step. It's negative where the step releases energy. The product is the minimum in which this path ends, and may not be the lowest.", "eV": {"r²SCAN+rVV10": 0.06, "HSE06-D3(BJ)": 0.21, "rev-vdW-DF2": 0.12, "RPBE": 0.18}, "agreement": "The slab's 3 methods with dispersion agree on the sign, and span 0.15 eV. RPBE, without dispersion, has the same sign as r²SCAN+rVV10.", "zero_point_term_to_add_eV": {"r²SCAN+rVV10": 0.03}}], "rate_constants": {"about": "log₁₀ of rates in s⁻¹ over one saddle at one site, by harmonic transition-state theory. Each takes its method's energies, and r²SCAN+rVV10's quantum vibrations of the atoms that the zero-point terms cover, with those under 50 cm⁻¹ raised to that. The spread is that of the methods with dispersion. It isn't the whole error, since tunnelling, other paths, anharmonic motion and the other atoms' entropy are left out. None is given where a barrier is too low for the theory, or from a molecule that the method binds by under 3kT. They haven't been checked against measurements, and aren't rates of growth or etching.", "tables": [{"of": "From the surface before the step over the saddle.", "rates": [{"celsius": 300, "log10_per_second": {"r²SCAN+rVV10": 6.4, "HSE06-D3(BJ)": 5.3, "rev-vdW-DF2": 6.4, "RPBE": 6.1}, "spread_in_decades": 1.1}, {"celsius": 400, "log10_per_second": {"r²SCAN+rVV10": 7.4, "HSE06-D3(BJ)": 6.4, "rev-vdW-DF2": 7.4, "RPBE": 7.1}, "spread_in_decades": 1.0}, {"celsius": 500, "log10_per_second": {"r²SCAN+rVV10": 8.1, "HSE06-D3(BJ)": 7.2, "rev-vdW-DF2": 8.1, "RPBE": 7.8}, "spread_in_decades": 0.9}]}, {"of": "Backwards from the path's end over the saddle.", "rates": [{"celsius": 300, "log10_per_second": {"r²SCAN+rVV10": 7.5, "HSE06-D3(BJ)": 7.6, "rev-vdW-DF2": 8.0, "RPBE": 8.1}, "spread_in_decades": 0.5}, {"celsius": 400, "log10_per_second": {"r²SCAN+rVV10": 8.3, "HSE06-D3(BJ)": 8.4, "rev-vdW-DF2": 8.8, "RPBE": 8.9}, "spread_in_decades": 0.5}, {"celsius": 500, "log10_per_second": {"r²SCAN+rVV10": 8.9, "HSE06-D3(BJ)": 9.0, "rev-vdW-DF2": 9.3, "RPBE": 9.4}, "spread_in_decades": 0.4}]}]}, "states": {"about": "All of these are r²SCAN+rVV10's, unless a key names another method. An atom's number is its place in the cell, and a bonded neighbour is any atom within about 1.3 times the sum of the covalent radii, which at a saddle can be a mere contact. Energies count from the surface before the step, with any arriving gas far away. An imaginary wavenumber is from DFT's curvature along a direction that the optimiser's model gave, so its size is a lower limit. Stiff vibrations are the harmonic ones above 1300 cm⁻¹, of the atoms around the reacting bonds alone. Bader's charges are left out where their basins were doubtful, and on a slab with covalent bonds between like atoms, where their signs can mislead. Löwdin's are on another scale, and are too positive by the electrons that their orbitals miss, as their mean shows. A slab's gap and edges are those of the whole thin slab at its k-points, surface states and underside included, so they aren't the material's own. Those points omit Γ, so they can overstate even the slab's gap, and serve only to compare states. The dipole is the whole cell's, and is positive where its positive end is on top.", "in_order": [{"state": "the surface before the step", "is": "a minimum", "energy_eV": 0.0, "lengths_Å": {"H146–Ge8": 6.1, "Sb145–H146": 1.72}, "stiff_vibrations_per_cm": [1881], "bonded_neighbours_Å": {"Ge8": "Ge7 2.52, Ge24 2.52, Ge20 2.53", "Sb145": "H146 1.72, Ge11 2.65, Ge12 2.69", "H146": "Sb145 1.72"}, "loewdin_charges_e": {"Ge8": -0.1, "Sb145": 0.22, "H146": -0.05, "mean of all atoms": 0.03}, "gap_eV": {"r²SCAN+rVV10": 0.66, "HSE06-D3(BJ)": 1.01}, "band_edges_from_the_vacuum_eV": {"r²SCAN+rVV10": {"highest_filled": -5.02, "lowest_empty": -4.36}, "HSE06-D3(BJ)": {"highest_filled": -5.12, "lowest_empty": -4.11}}, "dipole_e_Å": -0.04}, {"state": "the path's start", "is": "a minimum", "energy_eV": 0.0, "lengths_Å": {"H146–Ge8": 3.26, "Sb145–H146": 1.72}}, {"state": "the saddle", "is": "a saddle", "energy_eV": 0.75, "lengths_Å": {"H146–Ge8": 1.65, "Sb145–H146": 2.5}, "angles_deg": {"Sb145–H146–Ge8": 139}, "imaginary_wavenumber_per_cm": 459, "stiff_vibrations_per_cm": [1398], "bonded_neighbours_Å": {"Ge8": "H146 1.65, Ge24 2.46, Ge7 2.49, Ge20 2.55", "Sb145": "Ge11 2.61, Ge12 2.62", "H146": "Ge8 1.65"}, "loewdin_charges_e": {"Ge8": 0.02, "Sb145": 0.05, "H146": -0.01, "mean of all atoms": 0.03}, "gap_eV": {"r²SCAN+rVV10": 0.35, "HSE06-D3(BJ)": 0.61}, "dipole_e_Å": -0.14}, {"state": "the path's end", "is": "a minimum", "energy_eV": 0.06, "lengths_Å": {"H146–Ge8": 1.54, "Sb145–H146": 3.59}, "stiff_vibrations_per_cm": [2037], "bonded_neighbours_Å": {"Ge8": "H146 1.54, Ge24 2.42, Ge20 2.43, Ge7 2.48", "Sb145": "Ge11 2.66, Ge7 2.89, Ge12 2.90", "H146": "Ge8 1.54"}, "loewdin_charges_e": {"Ge8": 0.09, "Sb145": 0.18, "H146": -0.02, "mean of all atoms": 0.03}, "gap_eV": {"r²SCAN+rVV10": 0.52, "HSE06-D3(BJ)": 0.84}, "dipole_e_Å": -0.07, "other_bonds_since_the_reactants": "Ge7–Sb145 formed"}]}, "structures": {"about": "Positions in Å of the reacting groups and the atoms that hold them, with the vacuum along +z. The slab is periodic in its plane, so two bonded atoms may be printed a cell apart. The minima and saddles are r²SCAN+rVV10's.", "the path's start": "Ge7 9.05 3.92 14.97; Ge8 11.44 3.99 15.77; Ge11 8.87 8.00 15.20; Ge12 11.36 8.01 15.20; Ge20 11.93 2.13 14.12; Ge24 11.90 5.86 14.14; Sb145 10.08 8.08 17.56; H146 10.08 6.36 17.54", "the saddle": "Ge7 8.85 3.95 14.90; Ge8 11.26 4.17 15.53; Ge11 8.88 7.90 15.36; Ge12 11.38 7.99 15.24; Ge20 11.98 2.10 14.21; Ge24 11.91 5.98 13.99; Sb145 10.25 7.36 17.52; H146 11.06 5.08 16.88", "the path's end": "Ge7 8.88 4.31 15.45; Ge8 11.34 4.03 15.23; Ge11 8.68 7.90 15.08; Ge12 11.12 7.81 15.29; Ge20 11.95 1.99 14.05; Ge24 11.91 5.98 13.91; Sb145 9.40 6.53 17.24; H146 11.97 4.10 16.63"}, "run_times": ["relaxations with the learned potential PET-MAD and D3(BJ) (146 atoms): 56 s on 8 vCPUs (AMD EPYC).", "r²SCAN+rVV10 relaxation in our DFT code, with the learned potential PET-MAD choosing the steps, 5 runs (146 atoms): 210 to 737 s each on 16 vCPUs (AMD EPYC, Intel Xeon).", "r²SCAN+rVV10 single point in our DFT code, with a search for lower electronic states, 8 runs (146 atoms): 270 to 1,464 s each on 16 vCPUs (AMD EPYC, AMD EPYC 9755, Intel Xeon, Intel Xeon 6975P-C).", "search for the step's paths with the learned potential PET-MAD and D3(BJ) (146 atoms): 2,977 s on 16 vCPUs (AMD EPYC).", "r²SCAN+rVV10 search for saddles and their ends in our DFT code, with the learned potential PET-MAD choosing the steps (146 atoms): 3,188 s on 16 vCPUs (Intel Xeon).", "rev-vdW-DF2 single point in our DFT code, with a search for lower electronic states (146 atoms): 172 s on 16 vCPUs (AMD EPYC).", "RPBE single point in our DFT code, with a search for lower electronic states (146 atoms): 460 s on 16 vCPUs (AMD EPYC).", "HSE06-D3(BJ) single point in our DFT code, with a search for lower electronic states (146 atoms): 38 s on one H100.", "rev-vdW-DF2 single points on 2 structures in our DFT code, with a search for lower electronic states (146 atoms): 411 s on 16 vCPUs (AMD EPYC).", "RPBE single points on 2 structures in our DFT code, with a search for lower electronic states (146 atoms): 846 s on 16 vCPUs (Intel Xeon).", "HSE06-D3(BJ) single points on 2 structures in our DFT code, with a search for lower electronic states (146 atoms): 73 s on one H100.", "r²SCAN+rVV10 force constants by finite differences in our DFT code, 3 runs (146 atoms): 1,118 to 2,747 s each on 16 vCPUs (AMD EPYC, Intel Xeon, Intel Xeon 6975P-C).", "search for the lowest product with the learned potential PET-MAD and D3(BJ) (146 atoms): 344 s on 16 vCPUs (Intel Xeon)."]}